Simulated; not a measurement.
{"title": "On fluorinated wurtzite ZnO(10-10), with 11.9 F per nm², one Zn atom takes 1 CO", "sort": "ligand addition", "process": "A model of a step in thermal atomic layer etching. Materials and reagents are varied systematically, so this pair needn't be a known or workable etch.", "surface": "fluorinated wurtzite ZnO(10-10), with 11.9 F per nm². The reacting atom is one of the top Zn atoms, chosen for its bonds to F. It starts with 4 F and 1 O as neighbours, of which no F is terminal.", "notation": "Each energy is that of its equation's right side less the left, so it's negative where energy is released. What isn't in square brackets is a gas.", "series": [{"series": "On fluorides and fluorinated surfaces, a metal atom takes 1 CO", "what_changes": "the surface", "here": "fluorinated wurtzite ZnO(10-10), with 11.9 F per nm²"}, {"series": "On fluorinated wurtzite ZnO(10-10), with 11.9 F per nm², one Zn atom takes 1 of a neutral base", "what_changes": "the ligand", "here": "CO"}, {"series": "On fluorinated wurtzite ZnO(10-10), with 11.9 F per nm², one Zn atom takes one CO after another", "what_changes": "their number", "here": 1}], "method": {"slab": "The slab was cut from the bulk crystal, with 4 bilayers, of which the lowest 2 are held. Some of the top layer's O were each exchanged for two F, at places that were sought with the learned potential PET-MAD and ranked in r²SCAN+rVV10. That layer is an oxyfluoride, with about a quarter of the F below the surface. Its back has the same ending, which is held too. For this record DFT relaxed all but the 72 held atoms of the slab's 144 (Zn₆₄O₄₈F₃₂), in a periodic cell of 12.23 by 12.23 Å at 116° (1.34 nm²) that is 32.5 Å high.", "dft": "Plane-wave PAW DFT in our DFT code, with a cutoff of 570 eV (around which the plane waves fade out), the Γ point alone, Gaussian smearing of 0.02 eV and a dipole correction. Each gas is one molecule in a box, at the same cutoff. Structures were converged on r²SCAN+rVV10's own forces, to 0.03 eV/Å unless a doubt says otherwise, by our optimiser, in which a learned potential only chooses the next point. Each energy is then a single point with a search for lower electronic states, magnetic ones included. The values in HSE06-D3(BJ), rev-vdW-DF2, RPBE and ωB97M-V are such single points on r²SCAN+rVV10's structures, and not those methods' own minima or saddles. RPBE has no dispersion term, so can put a state that dispersion binds, as it does a large adsorbed molecule, far too high.", "search": "Each changed surface was searched with the potential PET-MAD-S 1.6, learned from r²SCAN without spin, with D3(BJ) added, in 144 to 624 relaxations from random starts, short hot dynamics, ligands placed anew and hops of anions. Only forms in which every ligand is whole and bonded to the reacting atom, and no other metal atom has moved by over 1.6 Å, were counted. Those counts include a deeper search, from new starts and with more moves of anions, for the surface without its Zn atom and 2 F. The vacancy was also searched without the limit on moves, which gained 0.1 eV at most. More starts were then made from these states' forms and their relatives' (with other ligands, or more or fewer, on this slab or a like one), and most were first relaxed and ranked with a second learned potential. Such a start led DFT to the given form of [the surface with 1 CO on its Zn atom]. This record's counts and times leave out that ranking, and the starts that weren't kept. Molecules' shapes and spins were searched with the learned potential OrbMol-v2. DFT relaxed the lowest one or few of each, and its own lowest is given. A lower form may exist."}, "known_errors": ["This sort of step hasn't been checked against measurements on surfaces.", "A search with twice the effort and another seed led DFT to a form of one of the changed surfaces over 0.1 eV lower in 11 of 46 repeated cases (by up to 1.33 eV). Those repeats were made without any deeper search. On halides, slabs with 1.5 to 2.1 times the atoms changed 12 cases' energies by 0.076 eV on average (2.1% of their mean size), and by at most 0.22. VASP, on the same structures and where it found the same total moments, changed 26 cases' energies by 0.035 eV on average (1.3% of their mean size), and by at most 0.18. A finer k-mesh changed 24 cases' energies by 0.007 eV on average (0.2% of their mean size), and by at most 0.08.", "With two or more ligands on the atom, one search alone can miss a far lower form. ", "Molecules and crystals passed our check of the changes between like cases, against measured or tabulated enthalpies, which include the vibrations that these energies lack. r²SCAN+rVV10's mean errors, with their shares of the enthalpies' mean size, were 0.17 eV (5%) for 19 sublimations of halides, 0.10 eV (9%) for 13 gaseous dimers and adducts, 0.31 eV (33%) for 9 gas reactions that each exchange two to four F for Cl (half of it from InF₃ alone) and 0.33 eV (35%) for 4 reactions that form gaseous acetylacetonates. In the first two groups its values mostly lie above the enthalpies. On r²SCAN+rVV10's structures the four shares were 4, 8, 50 and 52% in HSE06-D3(BJ); 11, 10, 39 and 46% in rev-vdW-DF2; 43, 42, 41 and 53% in RPBE; 4, 5, 35 and 24% in ωB97M-V.", "Energies are electronic ones, extrapolated to no smearing, with no zero-point, thermal or entropy terms and no spin–orbit coupling. They hold for this slab and coverage, and the slab's size wasn't varied for this case.", "These are differences between minima. No barrier was calculated, nor any decomposition of the ligands, and each gas is the one written molecule, though some would condense or form larger ones."], "values": [{"quantity": "energy to take up the last ligand", "definition": "[the starting surface] + CO → [the surface with 1 CO on its Zn atom]", "eV": {"r²SCAN+rVV10": -0.59, "HSE06-D3(BJ)": -0.57, "rev-vdW-DF2": -0.56, "RPBE": -0.48, "ωB97M-V": -0.57}, "agreement": "The 4 methods with dispersion agree on the sign, and span 0.03 eV, or 5% of r²SCAN+rVV10's value. RPBE, without dispersion, has the same sign as r²SCAN+rVV10."}, {"quantity": "energy for the atom to leave with its ligands", "definition": "[the surface with 1 CO on its Zn atom] → [the surface without its Zn atom and 2 F] + ZnF₂(CO)", "eV": {"r²SCAN+rVV10": 3.08, "HSE06-D3(BJ)": 2.92, "rev-vdW-DF2": 2.59, "RPBE": 1.8, "ωB97M-V": 3.03}, "agreement": "The 4 methods with dispersion agree on the sign, and span 0.49 eV, or 16% of r²SCAN+rVV10's value. RPBE, without dispersion, has the same sign as r²SCAN+rVV10."}, {"quantity": "energy for the atom to leave as its plain halide", "definition": "[the starting surface] → [the surface without its Zn atom and 2 F] + ZnF₂", "eV": {"r²SCAN+rVV10": 2.76, "HSE06-D3(BJ)": 2.6, "rev-vdW-DF2": 2.21, "RPBE": 1.41, "ωB97M-V": 2.68}, "agreement": "The 4 methods with dispersion agree on the sign, and span 0.55 eV, or 20% of r²SCAN+rVV10's value. RPBE, without dispersion, has the same sign as r²SCAN+rVV10."}, {"quantity": "energy of the whole removal from this site", "definition": "[the starting surface] + CO → [the surface without its Zn atom and 2 F] + ZnF₂(CO)", "eV": {"r²SCAN+rVV10": 2.49, "HSE06-D3(BJ)": 2.36, "rev-vdW-DF2": 2.03, "RPBE": 1.32, "ωB97M-V": 2.46}, "agreement": "The 4 methods with dispersion agree on the sign, and span 0.46 eV, or 18% of r²SCAN+rVV10's value. RPBE, without dispersion, has the same sign as r²SCAN+rVV10."}], "notes": ["With 1 CO, 1 of the surface's own O has changed site. That state's energy includes this, on which the methods can differ much.", "Around the vacancy, 1 of the surface's own O has changed site. That state's energy includes this, on which the methods can differ much."], "states": {"about": "All of these are r²SCAN+rVV10's, unless a key names another method. An atom's number is its place in the cell, and a bonded neighbour is any atom within about 1.3 times the sum of the covalent radii. A slab's gap and edges are those of the whole thin slab at its k-points, surface states and underside included, so they aren't the material's own. Where a molecule has no bound empty level, its LUMO is a state of its box. The dipole is the whole cell's, and is positive where its positive end is on top. Numbers differ from state to state. Positions are those of the reacting atom, its ligands and their bonded neighbours, or of the atoms around a vacancy, with the vacuum along +z.", "each": [{"state": "the starting surface", "formula": "Zn₆₄O₄₈F₃₂", "bonded_neighbours_Å": {"Zn131": "F139 1.92, F144 1.94, F122 2.08, F107 2.23, O117 2.01"}, "bonds_that_tie_it_to_the_surface_Å": {"Zn131": [1.92, 1.94, 2.01, 2.08, 2.23]}, "bader_charges_e": {"Zn131": 1.46}, "gap_eV": {"r²SCAN+rVV10": 1.79, "HSE06-D3(BJ)": 3.08}, "band_edges_from_the_vacuum_eV": {"r²SCAN+rVV10": {"highest_filled": -7.93, "lowest_empty": -6.14}, "HSE06-D3(BJ)": {"highest_filled": -8.88, "lowest_empty": -5.8}}, "dipole_e_Å": -0.04, "positions_Å": "F107 -1.09 4.79 15.83; O117 0.61 7.13 16.27; F122 1.87 4.48 16.88; Zn131 0.19 5.58 17.47; F139 -0.90 4.21 18.26; F144 0.99 6.71 18.82"}, {"state": "the surface with 1 CO on its Zn atom", "formula": "Zn₆₄CO₄₉F₃₂", "other_starts_relaxed_by_dft_lie_higher_by_eV": [0.24, 0.24, 0.54, 0.62], "bonded_neighbours_Å": {"Zn131": "F139 1.90, F144 1.94, O117 1.94, C145 2.11"}, "bonds_that_tie_it_to_the_surface_Å": {"Zn131": [1.9, 1.94, 1.94]}, "ligands'_bonds_to_metal_atoms_Å": ["CO: C145–Zn131 2.11"], "rise_from_its_starting_place_Å": 1.0, "bader_charges_e": {"Zn131": 1.4, "C145": 1.22, "sum over the ligands": 0.1}, "gap_eV": {"r²SCAN+rVV10": 1.72, "HSE06-D3(BJ)": 3.0}, "band_edges_from_the_vacuum_eV": {"r²SCAN+rVV10": {"highest_filled": -7.02, "lowest_empty": -5.3}, "HSE06-D3(BJ)": {"highest_filled": -7.94, "lowest_empty": -4.95}}, "dipole_e_Å": 0.58, "positions_Å": "O117 -2.31 7.04 17.05; Zn131 -1.24 6.26 18.47; F139 -1.27 4.36 18.52; F144 0.46 7.19 18.58; C145 -2.14 6.91 20.26; O146 -2.65 7.26 21.19"}, {"state": "CO", "formula": "CO", "bader_charges_e": {"C1": 1.21}}, {"state": "the surface without its Zn atom and 2 F", "formula": "Zn₆₃O₄₈F₃₀", "other_starts_relaxed_by_dft_lie_higher_by_eV": [0.12, 0.54, 0.57], "bonded_neighbours_Å": {"F141": "Zn113 2.04, Zn101 2.05, Zn132 2.16", "F122": "Zn110 1.92, Zn115 1.98", "Zn113": "O126 1.84, O97 1.94, F124 1.99, F141 2.04", "Zn112": "O127 1.84, O95 1.94, F124 1.99, F106 2.04", "Zn101": "O99 1.93, O79 1.94, O76 1.96, F141 2.05", "Zn135": "O128 1.86, O120 1.96, F139 1.93, F106 2.23", "Zn91": "O78 1.94, O96 1.94, O76 1.95, F106 2.04", "O117": "Zn90 1.93, Zn109 1.94, Zn132 1.97, Zn130 2.05"}, "gap_eV": {"r²SCAN+rVV10": 1.8, "HSE06-D3(BJ)": 3.09}, "dipole_e_Å": 0.03, "positions_Å": "Zn91 -0.54 4.08 14.19; Zn101 1.22 6.85 14.25; Zn112 -2.98 5.39 16.13; Zn113 -1.09 8.41 16.19; O117 2.30 10.07 16.04; F122 2.46 4.15 17.10; Zn135 -1.55 2.36 17.23; F141 0.70 7.43 16.14"}, {"state": "ZnF₂(CO)", "formula": "ZnCOF₂", "bonded_neighbours_Å": {"Zn1": "F2 1.73, F3 1.73, C4 2.42"}, "bader_charges_e": {"Zn1": 1.36, "F2": -0.71, "F3": -0.71, "C4": 1.22}, "homo_lumo_gap_eV": {"r²SCAN+rVV10": 5.24, "HSE06-D3(BJ)": 6.98}, "positions_Å": "Zn1 8.37 9.52 8.00; F2 7.95 9.79 9.66; F3 8.93 9.56 6.36; C4 7.47 7.27 7.86; O5 7.07 6.23 7.76"}, {"state": "ZnF₂", "formula": "ZnF₂", "bonded_neighbours_Å": {"Zn1": "F3 1.71, F2 1.71"}, "bader_charges_e": {"Zn1": 1.36, "F3": -0.68}}]}, "run_times": ["r²SCAN+rVV10 relaxation in our DFT code, with the learned potential PET-MAD choosing the steps, 13 runs (141 to 146 atoms): 41 to 286 s each on 16 vCPUs (AMD EPYC, AMD EPYC 9755, Intel Xeon 6975P-C).", "r²SCAN+rVV10 single point in our DFT code, with a search for lower electronic states, 13 runs (141 to 146 atoms): 67 to 205 s each on 16 vCPUs (AMD EPYC, AMD EPYC 9755, Intel Xeon, Intel Xeon 6975P-C).", "search for low forms with the learned potential PET-MAD and D3(BJ), 6 runs (141 to 146 atoms): 1,010 to 4,819 s each on 16 vCPUs (AMD EPYC).", "search for low forms with the learned potential PET-MAD and D3(BJ) (144 atoms): 1,918 s on 32 vCPUs (AMD EPYC).", "rev-vdW-DF2 single point in our DFT code, with a search for lower electronic states, 4 runs (141 to 146 atoms): 48 to 181 s each on 16 vCPUs (AMD EPYC, AMD EPYC 9755, Intel Xeon 6975P-C).", "RPBE single point in our DFT code, with a search for lower electronic states, 4 runs (141 to 146 atoms): 33 to 118 s each on 16 vCPUs (AMD EPYC, AMD EPYC 9755, AMD EPYC 9R45).", "HSE06-D3(BJ) single point in our DFT code, with a search for lower electronic states (144 atoms): 15 s on one H200.", "ωB97M-V single point in our DFT code, with a search for lower electronic states (144 atoms): 29 s on one H200.", "HSE06-D3(BJ) single point in our DFT code, with a search for lower electronic states (146 atoms): 18 s on one H100.", "ωB97M-V single point in our DFT code, with a search for lower electronic states (146 atoms): 38 s on one H100.", "search for a molecule's low forms with the learned potential OrbMol-v2, 3 runs (3 to 5 atoms): 7 to 12 s each on 8 vCPUs (AMD EPYC, Intel Xeon).", "r²SCAN+rVV10 relaxation of a molecule in our DFT code, with the learned potential OrbMol-v2 choosing the steps, 3 runs (2 to 5 atoms): 11 to 19 s each on 16 vCPUs (AMD EPYC).", "r²SCAN+rVV10 single point of a molecule in our DFT code, with a search for lower electronic states, 3 runs (2 to 5 atoms): 28 to 36 s each on 8 vCPUs (AMD EPYC).", "rev-vdW-DF2 single point of a molecule in our DFT code, with a search for lower electronic states, 3 runs (2 to 5 atoms): 16 to 20 s each on 8 vCPUs (AMD EPYC).", "RPBE single point of a molecule in our DFT code, with a search for lower electronic states, 3 runs (2 to 5 atoms): 10 to 12 s each on 8 vCPUs (AMD EPYC).", "HSE06-D3(BJ) single point of a molecule in our DFT code, with a search for lower electronic states, 2 runs (2 to 3 atoms): 18 to 22 s each on 8 vCPUs (AMD EPYC).", "ωB97M-V single point of a molecule in our DFT code, with a search for lower electronic states, 2 runs (2 to 3 atoms): 60 to 92 s each on 8 vCPUs (AMD EPYC).", "HSE06-D3(BJ) single point in our DFT code, with a search for lower electronic states, 2 runs (141 atoms): 345 to 509 s each on 16 vCPUs (AMD EPYC, Intel Xeon).", "ωB97M-V single point in our DFT code, with a search for lower electronic states, 2 runs (141 atoms): 937 to 1,202 s each on 16 vCPUs (AMD EPYC).", "HSE06-D3(BJ) single point of a molecule in our DFT code, with a search for lower electronic states (5 atoms): 8 s on one H200.", "ωB97M-V single point of a molecule in our DFT code, with a search for lower electronic states (5 atoms): 17 s on one H200."]}